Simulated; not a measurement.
{"formula": "MgSiN2", "space_group": "Pna2_1", "property": "point defect", "of": {"defect": "Si on N's site", "site": ["N", "4a", 0.1094, 0.1557, 0.423]}, "method": {"name": "r²SCAN supercell at one k-point, searched from several starting structures in PBEsol, relaxed in VASP, given its energies by single points in our DFT code, corrected for its size, and set against HSE06's band edges", "program": "VASP 6.6.1 for the supercells' structures, with our DFT code for their energies, our DFT code for the band edges and the permittivity, and pydefect 0.10.1 for the correction", "known_error": "This sort of defect wasn't checked systematically, but donors' levels deeper than 0.1 eV were 0.4 eV from measured ones on average, and anion vacancies' 0.6 eV; formation energies were 0.5 eV off for Schottky and Frenkel pairs, nearly all in halides, and a like calculation of neutral oxygen vacancies was 0.8 eV off. All those tests but the oxygen vacancies' had VASP's energies for the supercells, and not our DFT code's. The cells weren't relaxed again in our DFT code, which would usually change the energies only slightly. A capture's relaxation and emission peak are more sensitive to that."}, "notes": ["N₂ is taken as no richer than at 1000 K and 1 bar, and all else is at 0 K.", "The remaining notes are on the crystal's structure and ground state.", "The gap in r²SCAN is typically 20 to 30% too narrow, by our tests."], "caution": "Some of these results are doubtful; see the notes after them.", "values": {"host_band_gap_eV": 5.53, "stable_charges": null, "transition_levels": [{"charges": "+3/+2", "above_valence_band_eV": null, "below_conduction_band_eV": null}, {"charges": "+2/+1", "above_valence_band_eV": null, "below_conduction_band_eV": null}, {"charges": "+1/0", "above_valence_band_eV": null, "below_conduction_band_eV": null}, {"charges": "0/-1", "above_valence_band_eV": 2.94, "below_conduction_band_eV": 2.59}], "formation_energy_with_fermi_level_at_valence_band_top_eV": {"+3": null, "+2": null, "+1": null, "0": 5.16, "-1": 8.11}, "formation_energy_with_fermi_level_in_mid_gap_eV": 5.16, "growth_for_these_energies": {"favours_the_defect": "most", "chemical_potentials_from_elements_at_0_K_eV": {"Si": 0.0, "N": -2.58}, "in_equilibrium_with": ["elemental Si", "solid Mg₂Si from the Materials Project"]}, "opposite_growth": {"chemical_potentials_from_elements_at_0_K_eV": {"Si": -2.57, "N": -1.03}, "in_equilibrium_with": ["N₂ gas at 1000 K and 1 bar", "solid Mg₃N₂ from the Materials Project"], "adds_to_formation_energy_eV": 4.12}, "unpaired_electrons": {"+3": null, "+2": null, "+1": null, "0": 1, "-1": 0}, "capture_of_a_carrier": {"charge_before": -1, "captures": "hole", "zero_phonon_line_eV": 2.94, "relaxation_energy_eV": 0.64, "mean_phonon_energy_meV": 74, "huang_rhys_factor": 8.7, "classical_barrier_to_nonradiative_capture_eV": 2.07, "emission_peak_if_radiative_eV": 2.3, "emission_width_at_300_K_eV": 0.54}}, "structure": {"cell": {"a": 5.271, "b": 6.454, "c": 4.985}, "sites": [["Mg", "4a", 0.0846, 0.1228, 0], ["Si", "4a", 0.0701, 0.6255, 0.0124], ["N", "4a", 0.0484, 0.5953, 0.3594], ["N", "4a", 0.1094, 0.1557, 0.423]], "relaxed_in": "r²SCAN", "starting_structure": "a calculated one from the Materials Project"}, "ground_state": {"method": "r²SCAN", "program": "our DFT code", "energy_above_hull_meV_per_atom": 0, "magnetic_order": "none"}, "notes_on_the_results": {"notes": ["Charges from +3 to −1 were calculated, in a supercell of 64 atoms whose images lie 9.7 Å apart. There, at one mean-value k-point, away from Γ, VASP relaxed 16 defect structures with PBEsol, and then, with r²SCAN, the best at each charge that the defect held. A relaxation stops, often at its first step in the second functional, once it is predicted to gain under 4 meV more in the first or 8 meV in the second, and that gain is counted. One that runs out of steps may have up to 50 meV left. The size correction (after Kumagai and Oba) uses a static permittivity of 7.5 to 9.3 by axis. Of two sites it is on the one that is lowest at a charge of −1, by 0.91 eV in PBEsol. Its other charges were started only there, and on another site its levels may differ.", "Aligned by the mean electrostatic potential, HSE06's valence-band top lies 0.67 eV below r²SCAN's, and its conduction-band bottom 0.09 eV above r²SCAN's, whose gap is 4.78 eV with the supercell's settings. Unless it is said below, a deep level stays put while those edges move, so its depth changes by that edge's shift.", "The formation energies and levels are from single points in our DFT code with r²SCAN, at the same k-point, on the structures that VASP relaxed: the perfect cell's and the defect's at charges of +3, +2, +1, 0 and −1. The elements' energies are our DFT code's too, as the chemical potentials are. The structures, the spins, the orbitals that decide which states count and the relaxation that follows a capture are VASP's. So are r²SCAN's own gap and band edges above.", "At a charge of −1, it has 2 Si at 2.14 Å and 3 Mg at 2.35 to 2.86 Å, where N had 2 Si at 1.76 Å and 3 Mg at 2.10 to 2.89 Å, and lies 0.3 Å off the site. At a charge of 0, with one unpaired electron and 47% of the atoms' spin on one Si, it has 2 Si at 2.17 Å and 2 Mg at 2.42 Å, where N had 2 Si at 1.76 Å and 2 Mg at 2.11 Å, and lies 0.3 Å off the site. At a charge of +1, it has 2 Si at 2.12 to 2.19 Å, 1 N at 2.13 Å and 2 Mg at 2.40 to 2.66 Å, where N had 2 Si at 1.76 Å and 2 Mg at 2.11 Å, and lies 0.6 Å off the site. At a charge of +2, with one unpaired electron and 41% of the atoms' spin on one Si, it has 1 N at 1.97 Å and 2 Si at 2.11 to 2.26 Å, where N had 2 Si at 1.76 Å and 2 Mg at 2.11 Å, and lies 0.8 Å off the site. At a charge of +3, it has 2 N at 1.89 to 2.04 Å and 1 Si at 2.14 Å, where N had 2 Si at 1.76 Å and 2 Mg at 2.11 Å, and lies 1.2 Å off the site, and one Mg atom has moved 0.8 Å away from the defect's site.", "At a charge of −1 the defect can capture a hole from the valence-band top, which frees 2.94 eV. The atoms then move, by 1.3 amu^½ Å in mass-weighted distance, and give 0.64 eV to phonons, so the emission peaks at 2.30 eV. Of that relaxation, 0.27 eV is the correction for the cell's size, mostly for the ions' polarisation beyond it. The motion and its forces are only those within the cell. By the forces that set off that motion, the phonons' mean energy is 74 meV, and so the Huang–Rhys factor is 8.7. That makes the band 0.51 eV wide at half its height in the cold, and 0.54 eV at 300 K. The two states' parabolas cross 2.1 eV up, which is the classical barrier to capture without light. Any error in HSE06's gap passes into these energies. Stiff modes rule the phonons' mean energy, so the Huang–Rhys factor is a lower bound. In our tests in GaN, this method's emission peaks were 0.15 to 0.9 eV too low.", "A separate search, for the crystal's doping limits, found this defect lower, with a formation energy at the valence-band top of 0.18 eV at a charge of +7, −0.99 eV at +6, −0.20 eV at +5 and 0.78 eV at +4 (for a charged state, that is VASP's energy plus the two codes' difference in this study), though perhaps on another site. So a stable charge or a level may be missing or wrong here.", "The size correction reaches 2.6 eV, so the energy at a charge of +3 is less sure. Only the nearest neighbours are listed, so longer bonds may be left out. HSE06 often makes so wide a gap too narrow, by a few tenths of an eV or, in the widest, by over 2 eV, so levels may lie further from one edge or both than is given, and one just inside the true gap may be missed. The edges' error also passes into the formation energies of charged states, and of those with a shallow or localised carrier.", "With two or more holes, this defect may have a lower structure than the search found, since the atoms around it can then bond or move in more ways than were tried. So the values that this is likeliest to change aren't given, and the others are for the structures that were found.", "The remaining notes are on the crystal's structure and ground state.", "Learned potentials relaxed some other structures of this formula and put them higher, and DFT didn't calculate them, so one may still be lower."]}, "run_times": {"this_property": ["Our DFT code, r²SCAN single point, 7 runs: from 8 s (16 atoms, 72 k-points) to 2.3 min (64 atoms, 1 k-point, spin-polarised) on 4 vCPUs (Intel Xeon), summing to 5.5 min.", "Our DFT code, HSE06 single point with band energies (16 atoms, 36 k-points, bands at 1 k-point): 19 s on 16 vCPUs (AMD EPYC).", "Our DFT code, r²SCAN single point with band energies (16 atoms, 108 k-points, bands at 4 k-points): 9 s on 4 vCPUs (AMD EPYC).", "Our DFT code, r²SCAN DFPT Γ-point phonons, permittivity and Born charges with their ground state (16 atoms, 72 k-points, 288-point k-mesh for the field's response in a reduced basis): 4.5 min on 16 vCPUs (AMD EPYC).", "pydefect, finite-size charge corrections, 18 runs: 2 to 3 s each on 4 vCPUs, summing to 38 s.", "Its runs, timed or not, include those on the perfect crystal, and any on an element, but not those behind its hull of competing phases."]}}